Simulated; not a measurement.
{"formula": "CaLaAgGe", "space_group": "F-43m", "property": "plasma frequency and Fermi velocity", "method": {"name": "r²SCAN", "program": "The DFT code and BoltzTraP2 26.3.1", "known_error": "In our tests on 28 metals, its plasma frequencies missed the measured ones by 13% in the median and were mostly too high, most of all in the magnets Fe and FeSn, at 1.7 and 2.6 times the measured."}, "notes": ["BoltzTraP2 interpolated the bands from 1140 irreducible k-points. The sums over the Fermi surface are at 300 K, without spin–orbit coupling. The plasma frequency is Drude's, unscreened. All electrons are taken to have one mean free path λ, which isn't calculated. Correlations that make electrons heavier are left out."], "structure": {"cell": {"a": 7.434}, "sites": [["Ca", "4a", 0, 0, 0], ["La", "4b", 0.5, 0.5, 0.5], ["Ag", "4c", 0.25, 0.25, 0.25], ["Ge", "4d", 0.75, 0.75, 0.75]], "relaxed_in": "r²SCAN", "starting_structure": "a calculated one from the Alexandria database"}, "values": {"plasma_frequency_eV": 3.03, "rms_fermi_velocity_1e5_m_per_s": 5.48, "resistivity_times_mean_free_path_1e-16_ohm_m2": 31.7}, "ground_state": {"method": "r²SCAN", "program": "dft", "energy_above_hull_meV_per_atom": 65, "magnetic_order": "none"}, "notes_on_the_results": {"notes": ["On their own k-mesh, these sums have 0.30 states per eV and atom at the Fermi level."]}, "run_times": {"this_property": ["r²SCAN single point with band energies, 8 runs (4 atoms, 432 k-points): from 7 s (bands at 35 k-points) to 30 s (bands at 320 k-points) on 4 vCPUs (AMD EPYC), summing to 2.4 min.", "r²SCAN single point with band energies (4 atoms, 432 k-points, bands at 1,140 k-points): 16 s on 16 vCPUs (AMD EPYC).", "BoltzTraP2, band interpolation and Boltzmann transport, 5 runs (4 atoms, 3 bands): from 9 s (35 irreducible k-points) to 26 s (1,140 irreducible k-points) on 4 vCPUs (Intel Xeon), summing to 69 s.", "Together these used 19 vCPU-minutes."]}}